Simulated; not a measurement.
{"series": "surface segregation, as the crystal changes (dopant: Y; its sublattice: cation sites; face: (0001)-2×2 with metal adatoms; cover: none)", "what_changes": "the crystal", "about": "These values are gathered from the members' own records, and the series may have further members that aren't given here. A pair of members is compared in the methods that have both. The methods disagree on it if two put it in opposite orders, each by more than any stated margin, and it's otherwise too close to tell if one is within that margin. Signs are counted likewise. A percentage is null where the mean size is within the margin. Agreement between methods doesn't show that they're right.", "quantities": [{"quantity": "the segregation energy from a deep layer to the lowest site in the outermost layer of the atoms that it replaces, with any cover left in place, in eV", "methods_and_checks": ["Plane-wave PAW DFT on slabs in the DFT code, with no zero-point terms. The structures were relaxed with r²SCAN+rVV10, and any other method is a single point on those. This sort of step missed our check against measurements. Against 6 measured segregation enthalpies on Si(001) and Ge(001), r²SCAN+rVV10 was off by 0.29 eV on average (53% of their mean size), and too low in 4. On the same structures the error was 0.30 eV (53%) in HSE06-D3(BJ), 0.26 eV (47%) in rev-vdW-DF2, 0.28 eV (51%) in RPBE. Of 9 differences over 0.3 eV between those cases, r²SCAN+rVV10 had the right sign in 8, and was off by 0.39 eV (72%) on average. The references are all one laboratory's, from growth that may not have reached equilibrium, and no compound was checked. RPBE has no dispersion term, so can put a state that dispersion binds, as it does a large adsorbed molecule, far too high. The methods' agreement is therefore also counted without it. "], "members": [{"member": "GaN", "note": "Its own record lists a doubt.", "r²SCAN+rVV10": 1.62, "HSE06-D3(BJ)": 1.75, "rev-vdW-DF2": 1.6, "RPBE": 1.48}, {"member": "InN", "note": "Its own record lists a doubt.", "r²SCAN+rVV10": 3.2, "HSE06-D3(BJ)": 3.34, "rev-vdW-DF2": 3.26, "RPBE": 3.37}], "agreement": {"margin": 0.03, "all methods but RPBE": {"on_each_member's_sign": {"agree": 2, "disagree": 0}, "on_each_pair's_order": {"agree": 1, "disagree": 0}}, "all methods": {"on_each_member's_sign": {"agree": 2, "disagree": 0}, "on_each_pair's_order": {"agree": 1, "disagree": 0}}, "HSE06-D3(BJ) against r²SCAN+rVV10": {"on_each_member's_sign": {"agree": 2, "disagree": 0}, "on_each_pair's_order": {"agree": 1, "disagree": 0}, "mean_difference": 0.135, "mean_absolute_difference_as_percent_of_the_mean_size": 5.6, "mean_absolute_difference_in_changes_between_members_as_percent_of_their_mean_size": 0.6}, "rev-vdW-DF2 against r²SCAN+rVV10": {"on_each_member's_sign": {"agree": 2, "disagree": 0}, "on_each_pair's_order": {"agree": 1, "disagree": 0}, "mean_difference": 0.02, "mean_absolute_difference_as_percent_of_the_mean_size": 1.7, "mean_absolute_difference_in_changes_between_members_as_percent_of_their_mean_size": 5.1}, "RPBE against r²SCAN+rVV10": {"on_each_member's_sign": {"agree": 2, "disagree": 0}, "on_each_pair's_order": {"agree": 1, "disagree": 0}, "mean_difference": 0.015, "mean_absolute_difference_as_percent_of_the_mean_size": 6.4, "mean_absolute_difference_in_changes_between_members_as_percent_of_their_mean_size": 19.6}}}, {"quantity": "the segregation energy from a deep layer to the lowest site in the second outermost layer of the atoms that it replaces, with any cover left in place, in eV", "methods_and_checks": ["Plane-wave PAW DFT on slabs in the DFT code, with no zero-point terms. The structures were relaxed with r²SCAN+rVV10, and any other method is a single point on those. This sort of step missed our check against measurements. Against 6 measured segregation enthalpies on Si(001) and Ge(001), r²SCAN+rVV10 was off by 0.29 eV on average (53% of their mean size), and too low in 4. On the same structures the error was 0.30 eV (53%) in HSE06-D3(BJ), 0.26 eV (47%) in rev-vdW-DF2, 0.28 eV (51%) in RPBE. Of 9 differences over 0.3 eV between those cases, r²SCAN+rVV10 had the right sign in 8, and was off by 0.39 eV (72%) on average. The references are all one laboratory's, from growth that may not have reached equilibrium, and no compound was checked. RPBE has no dispersion term, so can put a state that dispersion binds, as it does a large adsorbed molecule, far too high. The methods' agreement is therefore also counted without it. "], "members": [{"member": "GaN", "note": "Its own record lists a doubt.", "r²SCAN+rVV10": -1.92, "HSE06-D3(BJ)": -1.79, "rev-vdW-DF2": -1.67, "RPBE": -1.71}, {"member": "InN", "note": "Its own record lists a doubt.", "r²SCAN+rVV10": -0.24, "HSE06-D3(BJ)": -0.17, "rev-vdW-DF2": -0.11, "RPBE": -0.12}], "agreement": {"margin": 0.03, "all methods but RPBE": {"on_each_member's_sign": {"agree": 2, "disagree": 0}, "on_each_pair's_order": {"agree": 1, "disagree": 0}}, "all methods": {"on_each_member's_sign": {"agree": 2, "disagree": 0}, "on_each_pair's_order": {"agree": 1, "disagree": 0}}, "HSE06-D3(BJ) against r²SCAN+rVV10": {"on_each_member's_sign": {"agree": 2, "disagree": 0}, "on_each_pair's_order": {"agree": 1, "disagree": 0}, "mean_difference": 0.1, "mean_absolute_difference_as_percent_of_the_mean_size": 9.3, "mean_absolute_difference_in_changes_between_members_as_percent_of_their_mean_size": 3.6}, "rev-vdW-DF2 against r²SCAN+rVV10": {"on_each_member's_sign": {"agree": 2, "disagree": 0}, "on_each_pair's_order": {"agree": 1, "disagree": 0}, "mean_difference": 0.19, "mean_absolute_difference_as_percent_of_the_mean_size": 17.6, "mean_absolute_difference_in_changes_between_members_as_percent_of_their_mean_size": 7.1}, "RPBE against r²SCAN+rVV10": {"on_each_member's_sign": {"agree": 2, "disagree": 0}, "on_each_pair's_order": {"agree": 1, "disagree": 0}, "mean_difference": 0.165, "mean_absolute_difference_as_percent_of_the_mean_size": 15.3, "mean_absolute_difference_in_changes_between_members_as_percent_of_their_mean_size": 5.4}}}]}